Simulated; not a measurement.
{"fragment": "N2H4", "formula": "H4N2", "covered_by": "hfac*, 2 in the cell, or 1.3 a nm²", "abbreviations": {"hfac": "hexafluoroacetylacetonate, C5HO2F6"}, "face": "Rh(111)", "about": "Part of a network of reactions for the thermal atomic layer deposition of Rh on itself. The slab was cut from the crystal at rev-vdW-DF2's lattice (a = 3.811 Å), and is 6.6 Å thick, with its lowest 50% of atoms held. In rev-vdW-DF2's tests of this slab with Cl, CO and an adatom, a finer k-mesh than the energies' moved an energy of adsorption by up to 0.01 eV (0.6%), a wider cell (where the site was the same) by 0.04 eV (2.1%), and more held layers by 0.06 eV (3.0%), where the percentages are of those energies' mean size. The clean slab has no moment in rev-vdW-DF2, but r²SCAN+rVV10 has a magnetic state that is 3 meV an atom lower, which isn't used.", "method": "Plane-wave PAW DFT in our DFT code. rev-vdW-DF2 made the structures and vibrations, from starts that learned potentials proposed, and r²SCAN+rVV10, optB88-vdW and RPBE are single points on those structures. optB88-vdW is close kin to rev-vdW-DF2, so their agreement shows little. RPBE has no dispersion, so it binds large fragments too weakly, to the slab and to each other. A star marks what is adsorbed. Energies are electronic, with no zero-point energy unless they say so. PET-MAD ran with D3 dispersion. The slab is Rh100, with its lowest 50 atoms held, in a cell of 1.57 nm² by 25 Å, with a dipole correction. Its k-mesh is 2×2 shifted for structures and 3×3 for energies, which are extrapolated from a Gaussian smearing of 0.2 eV. Each energy had a search for lower electronic states. rev-vdW-DF2's also tested for a magnet, and the other methods have spin only where it found one. In a bond or a structure the slab's atoms are marked (s) and the layer's (l), and z is from the slab's highest atom under the layer alone. Atoms count as bonded within 1.22 times the sum of their covalent radii plus 0.1 Å, and hollows of different stacking aren't told apart. Wavenumbers are with the slab held still, so by the reduced mass the stretch of a bond to one of its atoms is too low, by up to about half where that atom is much the lighter. The layer is held still too, so the stretch of a heavy atom's bond to one of its light atoms can be several times too low. The layer's copies are spectators, and whatever the equation names is added to them. Every structure has that same count, which stay whole on the slab but are arranged anew, and its energy is taken against the layer alone, as its own search arranged it, which needn't be the lowest way. What is added can squeeze the spectators into the rest of a small cell, which can cost more than on a wide face at this coverage. Only a metal atom that is added, bare or in a complex, may bond to spectators, and not if one of its ligands is their like. Any other bond to one counts as another species, and so as another step. Whether such a layer would form, or last at a process's temperature, isn't tested here.", "the_layer_alone_in_rev-vdW-DF2": {"copies_by_their_bonds": {"C to 1 Rh (×3); O to 1 Rh; O to 2 Rh": 2}}, "known_errors": ["Against 9 binding energies of H, O and small molecules on Ru, Rh and Ir, derived from measurements, the mean absolute error was 0.33 eV (29% of the mean size) in rev-vdW-DF2, 0.49 (43%) in r²SCAN+rVV10, 0.33 (29%) in optB88-vdW and 0.29 (25%) in RPBE. In rev-vdW-DF2, all of them were too strong. RPBE's error is mostly that of NH₃ and two alkanes, which it binds too weakly or not at all. In rev-vdW-DF2, 7 differences between them of over 0.2 eV (0.61 on average) were 25% off, and 100% had the right sign. So rev-vdW-DF2 missed our pass mark (0.2 eV and 25%, with differences under 50% off and 85% right in sign). Trends between faces are barely tested. No measured case had a halogen, a precursor or a large ligand, or was on Mo or a compound.", "That check is of clean faces. Among spectators only two values were checked, water's binding among O on Ru and CO's barrier to burning among O on Rh (with 0.44 of a layer, against the measured 0.5), and the mean absolute error was 0.18 eV (20% of the mean size) in rev-vdW-DF2, 0.33 (37%) in r²SCAN+rVV10, 0.18 (21%) in optB88-vdW and 0.27 (30%) in RPBE. These are too few for a pass.", "A lower arrangement may exist. A fragment that is no step's reactant has seldom had such a start.", "Of 161 random states and tops on covered faces, a search twice as long from another seed found one lower by over 0.1 eV for 29 (18%), by 1.12 eV at most, and only a higher one for 25. It found one for 1 of the 2 that had none.", "In 14 random cases with no spin in the narrower cells, VASP's r²SCAN+rVV10 gave the saddles' heights over their two ends within 0.008 eV of this program's on average (1.0% of their mean size), and 0.04 eV at worst."], "search": "The learned potential PET-MAD relaxed 73 starts, and then 32 changes to the lowest. Another learned potential relaxed the lowest again. DFT relaxed 4 of the proposed structures.", "reaction": "N2H4(g) → N2H4*", "its_energy_eV": {"covered": {"rev-vdW-DF2": -2.16, "r²SCAN+rVV10": -2.37, "optB88-vdW": -2.17, "RPBE": -1.1, "range": "1.27 eV, 65% of their mean size (0.21 eV without RPBE)", "signs": "agree"}, "clean": {"rev-vdW-DF2": -1.56, "r²SCAN+rVV10": -1.76, "optB88-vdW": -1.52, "RPBE": -0.6}}, "rise_from_the_clean_face_eV": {"rev-vdW-DF2": -0.6, "r²SCAN+rVV10": -0.61, "optB88-vdW": -0.64, "RPBE": -0.5, "range": "0.14 eV, 24% of their mean size (0.04 eV without RPBE)", "signs": "agree"}, "in_rev-vdW-DF2": {"bonded": "N to 1 Rh (×2)", "bonded_on_the_clean_face": "N to 1 Rh (×2)", "bonds_to_the_slab_Å": {"N1–Rh(s)": [2.11], "N4–Rh(s)": [2.16]}, "own_bonds_Å": {"N1–H2": 1.04, "N1–H3": 1.03, "N1–N4": 1.47, "N4–H5": 1.03, "N4–H6": 1.03}, "bader_charge_e": 0.38, "bader_charges_e": {"N1": -0.67, "H2": 0.46, "H3": 0.41, "N4": -0.66, "H5": 0.42, "H6": 0.41}, "work_function_eV": {"the_layer_alone": 5.93, "with_it": 5.28}, "wavenumbers_cm-1": "167 181 220 334 444 526 624 859 1085 1096 1125 1335 1542 1575 3112 3312 3357 3400", "to_the_nearest_spectators_Å": ["H2–O(l) 1.97", "H6–F(l) 2.67"], "structure_Å": "N1 0.00 0.00 1.87; H2 0.30 0.95 2.18; H3 0.44 -0.72 2.46; N4 -1.46 -0.12 1.92; H5 -1.86 0.61 2.52; H6 -1.71 -1.05 2.30; Rh(s) 0.53 -0.09 -0.17; Rh(s) -2.14 -0.04 -0.13; O(l) 1.41 2.54 1.85; F(l) -4.26 -1.78 2.62"}, "notes": ["Some of the clean face's values are from a cell of another width."], "run_times": ["a search for a fragment's layers with the learned potential PET-MAD (184 atoms): 4,902 s on 16 vCPUs (AMD EPYC).", "anneals by molecular dynamics, and relaxations with a learned potential, and not DFT (128 atoms): 99 s on one shared H100.", "relaxations with a learned potential, and not DFT, 2 runs (128 to 134 atoms): 2 s each on one shared H100.", "rev-vdW-DF2 relaxation of a slab in our DFT code, 8 runs (128 to 134 atoms): 178 to 477 s each on 16 vCPUs (AMD EPYC, Intel Xeon).", "rev-vdW-DF2 single point on a slab in our DFT code, with a search for lower electronic states, 4 runs (128 to 134 atoms): 104 to 2,424 s each on 16 vCPUs (AMD EPYC, Intel Xeon).", "a search for a fragment's poses with the learned potential PET-MAD (106 atoms): 312 s on 16 vCPUs (AMD EPYC).", "a search for a fragment's poses among spectators with the learned potential PET-MAD (134 atoms): 517 s on 16 vCPUs (AMD EPYC).", "r²SCAN+rVV10 single point on a slab in our DFT code, with a search for lower electronic states, 2 runs (128 to 134 atoms): 692 to 762 s each on 16 vCPUs (Intel Xeon).", "optB88-vdW single point on a slab in our DFT code, with a search for lower electronic states, 2 runs (128 to 134 atoms): 162 to 548 s each on 16 vCPUs (AMD EPYC, Intel Xeon).", "RPBE single point on a slab in our DFT code, with a search for lower electronic states, 2 runs (128 to 134 atoms): 91 to 137 s each on 16 vCPUs (AMD EPYC, Intel Xeon).", "rev-vdW-DF2 force constants of an adsorbate by finite differences in our DFT code (134 atoms): 1,754 s on 16 vCPUs (Intel Xeon)."]}